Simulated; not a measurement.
{"formula": "BaTi3(BO3)4", "space_group": "C2", "property": "magnetic ordering temperature, exchange couplings and magnons", "method": {"name": "r²SCAN+U (U = 1.4 eV on Ti) fit to collinear orders' energies, with a classical Monte Carlo", "program": "The DFT code and UppASD 6.0.2", "known_error": "On oxides and fluorides with a U it was mostly too low, and came within a quarter of the measured ordering temperature for 7 of 9 in our first test but only 1 of 11 in a second, where it gave 0.1 to 2 times the measured one, and it was far too high for a ferromagnetic iodide."}, "notes": ["These values belong to the calculated collinear order, which may well not be the real one, and another order would have others.", "The couplings are from the energies of collinear orders, with the relaxed crystal held. 17 runs were made, in cells of up to 80 atoms. The k-meshes have 24 to 45 points.", "The Curie–Weiss temperature is much rougher than an ordering temperature, and can have the wrong sign where couplings compete.", "A coupling's neighbours are the number of such pairs that an atom of its first site has, on average.", "With the same couplings, quantum spins S would have mean-field and Curie–Weiss temperatures (S + 1)/S times as large as these classical ones.", "With a U the couplings and magnons may still be too strong. Classical spins order too low, which can hide that in the temperature.", "An element's sites are numbered as they come in the structure.", "The remaining notes are on the crystal's structure and ground state.", "r²SCAN+U can choose the wrong magnetic order, or give one to a crystal that really has none.", "A U can give moments to a compound with one d electron that really has none, as it does the metal SrVO₃, and VO₂, whose ions really pair.", "With a U, an order of the d orbitals can distort a crystal far more than it really does."], "caution": "Some of these results are doubtful; see the notes after them.", "values": {"neel_temperature_K": null, "mean_field_temperature_K": null, "curie_weiss_temperature_K": -5.4, "model_keeps_the_order": null, "magnon_bandwidth_meV": null, "mean_spins_with_what_they_induce_μB": {"Ti2": 1.0}, "chief_couplings": [{"pair": "Ti2–Ti2", "distance_Å": 3.3, "neighbours": 1, "spins": "opposed", "J_meV": -2.06}, {"pair": "Ti2–Ti2", "distance_Å": 6.19, "neighbours": 2, "spins": "parallel", "J_meV": 0.25}, {"pair": "Ti2–Ti2", "distance_Å": 6.25, "neighbours": 2, "spins": "opposed", "J_meV": 0.09}]}, "structure": {"cell": {"a": 7.783, "b": 9.63, "c": 6.251, "beta": 112.01}, "sites": [["Ba", "2a", 0, 0, 0], ["Ti", "2a", 0, 0.4415, 0], ["Ti", "4c", 0.2253, 0.7708, 0.5589], ["B", "2b", 0, 0.0514, 0.5], ["B", "2b", 0, 0.4935, 0.5], ["B", "4c", 0.2194, 0.7168, 0.0628], ["O", "2b", 0, 0.6349, 0.5], ["O", "2b", 0, 0.9065, 0.5], ["O", "4c", 0.0603, 0.4209, 0.346], ["O", "4c", 0.104, 0.1196, 0.4014], ["O", "4c", 0.1806, 0.5758, 0.0287], ["O", "4c", 0.1835, 0.7886, 0.224], ["O", "4c", 0.1988, 0.2825, 0.0749]], "relaxed_in": "r²SCAN+U (U = 1.4 eV on Ti)", "starting_structure": "a calculated one from the Alexandria database"}, "ground_state": {"method": "r²SCAN+U", "program": "dft", "energy_above_hull_meV_per_atom": 38, "magnetic_order": "antiferromagnetic", "kind_of_order_is_decided_in_this_method": false}, "notes_on_the_results": {"notes": ["They are fitted to E = −Σ J e·e over pairs of unit vectors, so a positive J favours parallel spins. There are 7 couplings, out to 6.3 Å, which take in those of longer bonds. Of the couplings, 4 are too small to tell from none, and taken as none. The fit misses the energies by 0.13 meV per spin, where those energies span 2.8 meV per spin. So large a misfit could hide weak couplings that matter, so the results are rough.", "All of one atom's couplings add up to: Ti2 +2.38 meV. In such a sum each counts as positive where it favours this order. In the model, parallel spins lie 1.9 meV per spin above this order, with the structure held.", "Cooled in UppASD, the model ends in another collinear order, 0.18 meV per spin below this order. That gain is 13.1% of the cooled state's energy. In that state the Ti2–Ti2 pairs at 6.25 Å that are opposed in this order have a mean cosine of +1.00. The gain is under twice what the fit misses its own energies by, so it doesn't show which state is really lower.", "In a classical Monte Carlo (UppASD) the cooled state orders at 3.4 K, against 11 K in mean field. Since that state isn't the collinear order that was calculated, neither of its temperatures is given as a value.", "The remaining notes are on the crystal's structure and ground state.", "The crystal's relaxation began in space group R32 with 20 atoms in the primitive cell, and didn't keep that symmetry.", "Against the structure on which the magnetic orders were first compared, the lowest one's relaxation strains the crystal by up to 1.3% and shifts atoms by up to 0.09 Å."]}, "run_times": {"this_property": ["r²SCAN+U single point, 17 runs (spin-polarised): from 35 s (40 atoms, 45 k-points) to 2.1 min (80 atoms, 24 k-points) on 16 vCPUs (AMD EPYC), summing to 24 min.", "UppASD, classical Heisenberg Monte Carlo temperature scan with the model's ground state (4 spins and 10 couplings per cell, supercells of some thousands of spins): 22 s on 16 vCPUs (AMD EPYC).", "Together these used 6.6 vCPU-hours."]}}